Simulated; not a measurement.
{"material": "amorphous Si₀.₉Ge₀.₁O₂ on 4H-SiC", "family": "amorphous insulators on GaN and silicon carbide", "design": {"channel": "4H-SiC", "host": "Si", "guest": "Ge", "share": 0.1, "nitrogen": 0}, "what": "one periodic stack of amorphous Si₀.₉Ge₀.₁O₂ and 4H-SiC(0001), with two interfaces", "formula": "C120Ge4H24O84Si152", "method": "Quenched from the melt with the learned potential PET-MAD, and partly relaxed in r²SCAN with the channel's inner planes held. The barriers use this stack's line-up, HSE06 edges for the channel, and dielectric-dependent PBE0 edges for the vibrating glass. The channel is two mirrored halves, whose backs are capped with hydrogen and face each other across a gap.", "check_against_measurements": {"summary": "Barriers for holes were compared with 18 photoemission values from three groups, mostly of simple oxides on GaN. A change of insulator within one group's values was 0.63 eV off, against 1.03 eV for predicting no change, but among the metal oxides alone it was hardly better than predicting no change. Barriers for electrons failed the same check (1.6 eV off, no better than no change), and oxynitrides, the interface's own dipole and the other properties are unchecked.", "properties": {"barrier for holes": {"bar": "missed, with an error in a change of 0.63 eV, where 0.5 was allowed and predicting no change gives 1.03", "least_change_taken_as_resolved": "0.65 eV"}}, "failed": {"barrier for electrons": "an error in a change of 1.63 eV, against a bar of 0.50 and 1.60 for predicting no change"}}, "known_limit": "Against 12 measured cases on GaN and SiC, ten of this method's conduction edges were within about 0.8 eV, as often high as low. MgO's was about 3 eV too low, and that of an oxide of Al and Ti 1.5 eV too high. So a change in the barrier for electrons between insulators was no better than predicting none.", "caveats": ["By our own rule, a cell is partly crystallised if its cations' strongest Bragg peak is over half a perfect crystal's. Glassy ones have 0.15 to 0.4 of it, and some lie between.", "The hybrid's gaps of these glasses can miss those of real films by about 2 eV either way. Silica's is 9.9 eV against a measured 8.9 (Afanas'ev and Stesmans, 2000), and MgO's barriers on GaN are 2.3 eV for holes and 0.1 for electrons, against a measured 1.2 and 2.8 (Supardan and colleagues, 2019)."], "against_photoemission": "This very pair wasn't compared. In the check's SiO₂ on 4H-SiC, the insulator's conduction edge over the channel's valence edge is 0.13 eV above one group's measured value, and the barrier for holes is 0.88 eV above one group's measured value. This design may miss by another amount.", "quench_ps": 13.8, "partly_crystallised": false, "strongest_bragg_peak_of_the_cations": 0.276, "barriers_ev": {"electrons": 2.757, "holes": 3.348}, "r2scan_gap_at_one_k_point_ev": 0.007, "largest_force_left_ev_angstrom": 0.042, "structure_from_learned_potential": {"lattice_angstrom": [[9.228, 5.328, 0.0], [-9.228, 5.328, 0.0], [0.0, 0.0, 47.081]], "sites_fractional": [["Si", 0.9973, 0.5014, 0.5823], ["Si", 0.1674, 0.8399, 0.5824], ["Si", 0.0032, 0.0059, 0.5807], ["Si", 0.166, 0.3432, 0.5836], ["Si", 0.3435, 0.6747, 0.5827], ["Si", 0.3402, 0.1781, 0.5833], ["Si", 0.5016, 0.5, 0.5818], ["Si", 0.6707, 0.8435, 0.5816], ["Si", 0.5055, 0.0073, 0.5814], ["Si", 0.6656, 0.3372, 0.5819], ["Si", 0.8389, 0.6769, 0.5829], ["Si", 0.8357, 0.1729, 0.5797], ["C", 0.1698, 0.6708, 0.5705], ["C", 0.3361, 0.0059, 0.5698], ["C", 0.1701, 0.1759, 0.5699], ["C", 0.3353, 0.5043, 0.5691], ["C", 0.5035, 0.8399, 0.5676], ["C", 0.5028, 0.3376, 0.567], ["C", 0.6692, 0.6733, 0.5699], ["C", 0.8373, 0.0059, 0.5673], ["C", 0.6689, 0.1731, 0.5673], ["C", 0.8342, 0.5066, 0.5694], ["C", 0.003, 0.8385, 0.5672], ["C", 0.0013, 0.3388, 0.5678], ["Si", 0.1673, 0.6674, 0.5295], ["Si", 0.3337, 0.0011, 0.5293], ["Si", 0.1677, 0.169, 0.5293], ["Si", 0.3334, 0.5003, 0.5291], ["Si", 0.5004, 0.8342, 0.5283], ["Si", 0.5002, 0.3336, 0.5282], ["Si", 0.6672, 0.6678, 0.5293], ["Si", 0.8339, 0.0006, 0.528], ["Si", 0.6666, 0.1678, 0.5282], ["Si", 0.8332, 0.5012, 0.5291], ["Si", 0.0003, 0.8338, 0.5282], ["Si", 0.0004, 0.3342, 0.5283], ["C", 0.1667, 0.5, 0.5153], ["C", 0.3333, 0.8333, 0.5153], ["C", 0.1667, 1.0, 0.5153], ["C", 0.3333, 0.3333, 0.5153], ["C", 0.5, 0.6667, 0.5153], ["C", 0.5, 0.1667, 0.5153], ["C", 0.6667, 0.5, 0.5153], ["C", 0.8333, 0.8333, 0.5153], ["C", 0.6667, 1.0, 0.5153], ["C", 0.8333, 0.3333, 0.5153], ["C", 0.0, 0.6667, 0.5153], ["C", 0.0, 0.1667, 0.5153], ["Si", 0.1667, 0.5, 0.4751], ["Si", 0.3333, 0.8333, 0.4751], ["Si", 0.1667, 1.0, 0.4751], ["Si", 0.3333, 0.3333, 0.4751], ["Si", 0.5, 0.6667, 0.4751], ["Si", 0.5, 0.1667, 0.4751], ["Si", 0.6667, 0.5, 0.4751], ["Si", 0.8333, 0.8333, 0.4751], ["Si", 0.6667, 1.0, 0.4751], ["Si", 0.8333, 0.3333, 0.4751], ["Si", 0.0, 0.6667, 0.4751], ["Si", 0.0, 0.1667, 0.4751], ["C", 0.1667, 0.6667, 0.4617], ["C", 0.3333, 0.0, 0.4617], ["C", 0.1667, 0.1667, 0.4617], ["C", 0.3333, 0.5, 0.4617], ["C", 0.5, 0.8333, 0.4617], ["C", 0.5, 0.3333, 0.4617], ["C", 0.6667, 0.6667, 0.4617], ["C", 0.8333, 0.0, 0.4617], ["C", 0.6667, 0.1667, 0.4617], ["C", 0.8333, 0.5, 0.4617], ["C", 0.0, 0.8333, 0.4617], ["C", 0.0, 0.3333, 0.4617], ["Si", 0.1667, 0.6667, 0.4216], ["Si", 0.3333, 0.0, 0.4216], ["Si", 0.1667, 0.1667, 0.4216], ["Si", 0.3333, 0.5, 0.4216], ["Si", 0.5, 0.8333, 0.4216], ["Si", 0.5, 0.3333, 0.4216], ["Si", 0.6667, 0.6667, 0.4216], ["Si", 0.8333, 0.0, 0.4216], ["Si", 0.6667, 0.1667, 0.4216], ["Si", 0.8333, 0.5, 0.4216], ["Si", 0.0, 0.8333, 0.4216], ["Si", 0.0, 0.3333, 0.4216], ["C", 1.0, 0.5, 0.4084], ["C", 0.1667, 0.8333, 0.4084], ["C", 0.0, 0.0, 0.4084], ["C", 0.1667, 0.3333, 0.4084], ["C", 0.3333, 0.6667, 0.4084], ["C", 0.3333, 0.1667, 0.4084], ["C", 0.5, 0.5, 0.4084], ["C", 0.6667, 0.8333, 0.4084], ["C", 0.5, 1.0, 0.4084], ["C", 0.6667, 0.3333, 0.4084], ["C", 0.8333, 0.6667, 0.4084], ["C", 0.8333, 0.1667, 0.4084], ["Si", 1.0, 0.5, 0.3681], ["Si", 0.1667, 0.8333, 0.3681], ["Si", 0.0, 0.0, 0.3681], ["Si", 0.1667, 0.3333, 0.3681], ["Si", 0.3333, 0.6667, 0.3681], ["Si", 0.3333, 0.1667, 0.3681], ["Si", 0.5, 0.5, 0.3681], ["Si", 0.6667, 0.8333, 0.3681], ["Si", 0.5, 1.0, 0.3681], ["Si", 0.6667, 0.3333, 0.3681], ["Si", 0.8333, 0.6667, 0.3681], ["Si", 0.8333, 0.1667, 0.3681], ["C", 0.1667, 0.6667, 0.3548], ["C", 0.3333, 0.0, 0.3548], ["C", 0.1667, 0.1667, 0.3548], ["C", 0.3333, 0.5, 0.3548], ["C", 0.5, 0.8333, 0.3548], ["C", 0.5, 0.3333, 0.3548], ["C", 0.6667, 0.6667, 0.3548], ["C", 0.8333, 0.0, 0.3548], ["C", 0.6667, 0.1667, 0.3548], ["C", 0.8333, 0.5, 0.3548], ["C", 0.0, 0.8333, 0.3548], ["C", 0.0, 0.3333, 0.3548], ["H", 0.1667, 0.6667, 0.332], ["H", 0.3333, 0.0, 0.332], ["H", 0.1667, 0.1667, 0.332], ["H", 0.3333, 0.5, 0.332], ["H", 0.5, 0.8333, 0.332], ["H", 0.5, 0.3333, 0.332], ["H", 0.6667, 0.6667, 0.332], ["H", 0.8333, 0.0, 0.332], ["H", 0.6667, 0.1667, 0.332], ["H", 0.8333, 0.5, 0.332], ["H", 0.0, 0.8333, 0.332], ["H", 0.0, 0.3333, 0.332], ["Si", 0.9934, 0.4853, 0.9977], ["Si", 0.1723, 0.8359, 0.0011], ["Si", 0.9988, 0.0037, 0.0004], ["Si", 0.1726, 0.3306, 0.0004], ["Si", 0.3278, 0.671, 0.9979], ["Si", 0.3353, 0.167, 0.0019], ["Si", 0.4975, 0.5012, 0.9963], ["Si", 0.6625, 0.8361, 0.9967], ["Si", 0.5008, 0.007, 0.0008], ["Si", 0.6647, 0.3338, 0.0016], ["Si", 0.8442, 0.6633, 0.9976], ["Si", 0.829, 0.163, 0.0018], ["C", 0.1581, 0.6597, 0.0127], ["C", 0.3354, 0.0021, 0.0155], ["C", 0.1678, 0.1646, 0.0146], ["C", 0.3348, 0.5045, 0.0118], ["C", 0.4983, 0.8357, 0.0123], ["C", 0.4995, 0.3385, 0.0138], ["C", 0.6704, 0.6678, 0.0089], ["C", 0.8286, 0.996, 0.0134], ["C", 0.6665, 0.1686, 0.0152], ["C", 0.8343, 0.496, 0.0133], ["C", 0.0014, 0.8354, 0.0123], ["C", 0.0022, 0.3283, 0.0133], ["Si", 0.1646, 0.6644, 0.0528], ["Si", 0.3339, 0.0004, 0.0543], ["Si", 0.1668, 0.1662, 0.054], ["Si", 0.3341, 0.5012, 0.0525], ["Si", 0.4998, 0.8338, 0.0527], ["Si", 0.4999, 0.3352, 0.0535], ["Si", 0.6673, 0.6667, 0.0516], ["Si", 0.8316, 0.9985, 0.0533], ["Si", 0.6663, 0.1668, 0.0542], ["Si", 0.8341, 0.4996, 0.0532], ["Si", 0.9999, 0.8335, 0.0529], ["Si", 0.0008, 0.3331, 0.0533], ["C", 0.1667, 0.5, 0.0667], ["C", 0.3333, 0.8333, 0.0667], ["C", 0.1667, 1.0, 0.0667], ["C", 0.3333, 0.3333, 0.0667], ["C", 0.5, 0.6667, 0.0667], ["C", 0.5, 0.1667, 0.0667], ["C", 0.6667, 0.5, 0.0667], ["C", 0.8333, 0.8333, 0.0667], ["C", 0.6667, 1.0, 0.0667], ["C", 0.8333, 0.3333, 0.0667], ["C", 0.0, 0.6667, 0.0667], ["C", 0.0, 0.1667, 0.0667], ["Si", 0.1667, 0.5, 0.107], ["Si", 0.3333, 0.8333, 0.107], ["Si", 0.1667, 1.0, 0.107], ["Si", 0.3333, 0.3333, 0.107], ["Si", 0.5, 0.6667, 0.107], ["Si", 0.5, 0.1667, 0.107], ["Si", 0.6667, 0.5, 0.107], ["Si", 0.8333, 0.8333, 0.107], ["Si", 0.6667, 1.0, 0.107], ["Si", 0.8333, 0.3333, 0.107], ["Si", 0.0, 0.6667, 0.107], ["Si", 0.0, 0.1667, 0.107], ["C", 0.1667, 0.6667, 0.1204], ["C", 0.3333, 0.0, 0.1204], ["C", 0.1667, 0.1667, 0.1204], ["C", 0.3333, 0.5, 0.1204], ["C", 0.5, 0.8333, 0.1204], ["C", 0.5, 0.3333, 0.1204], ["C", 0.6667, 0.6667, 0.1204], ["C", 0.8333, 0.0, 0.1204], ["C", 0.6667, 0.1667, 0.1204], ["C", 0.8333, 0.5, 0.1204], ["C", 0.0, 0.8333, 0.1204], ["C", 0.0, 0.3333, 0.1204], ["Si", 0.1667, 0.6667, 0.1604], ["Si", 0.3333, 0.0, 0.1604], ["Si", 0.1667, 0.1667, 0.1604], ["Si", 0.3333, 0.5, 0.1604], ["Si", 0.5, 0.8333, 0.1604], ["Si", 0.5, 0.3333, 0.1604], ["Si", 0.6667, 0.6667, 0.1604], ["Si", 0.8333, 0.0, 0.1604], ["Si", 0.6667, 0.1667, 0.1604], ["Si", 0.8333, 0.5, 0.1604], ["Si", 0.0, 0.8333, 0.1604], ["Si", 0.0, 0.3333, 0.1604], ["C", 1.0, 0.5, 0.1737], ["C", 0.1667, 0.8333, 0.1737], ["C", 0.0, 0.0, 0.1737], ["C", 0.1667, 0.3333, 0.1737], ["C", 0.3333, 0.6667, 0.1737], ["C", 0.3333, 0.1667, 0.1737], ["C", 0.5, 0.5, 0.1737], ["C", 0.6667, 0.8333, 0.1737], ["C", 0.5, 1.0, 0.1737], ["C", 0.6667, 0.3333, 0.1737], ["C", 0.8333, 0.6667, 0.1737], ["C", 0.8333, 0.1667, 0.1737], ["Si", 1.0, 0.5, 0.2139], ["Si", 0.1667, 0.8333, 0.2139], ["Si", 0.0, 0.0, 0.2139], ["Si", 0.1667, 0.3333, 0.2139], ["Si", 0.3333, 0.6667, 0.2139], ["Si", 0.3333, 0.1667, 0.2139], ["Si", 0.5, 0.5, 0.2139], ["Si", 0.6667, 0.8333, 0.2139], ["Si", 0.5, 1.0, 0.2139], ["Si", 0.6667, 0.3333, 0.2139], ["Si", 0.8333, 0.6667, 0.2139], ["Si", 0.8333, 0.1667, 0.2139], ["C", 0.1667, 0.6667, 0.2273], ["C", 0.3333, 0.0, 0.2273], ["C", 0.1667, 0.1667, 0.2273], ["C", 0.3333, 0.5, 0.2273], ["C", 0.5, 0.8333, 0.2273], ["C", 0.5, 0.3333, 0.2273], ["C", 0.6667, 0.6667, 0.2273], ["C", 0.8333, 0.0, 0.2273], ["C", 0.6667, 0.1667, 0.2273], ["C", 0.8333, 0.5, 0.2273], ["C", 0.0, 0.8333, 0.2273], ["C", 0.0, 0.3333, 0.2273], ["H", 0.1667, 0.6667, 0.25], ["H", 0.3333, 0.0, 0.25], ["H", 0.1667, 0.1667, 0.25], ["H", 0.3333, 0.5, 0.25], ["H", 0.5, 0.8333, 0.25], ["H", 0.5, 0.3333, 0.25], ["H", 0.6667, 0.6667, 0.25], ["H", 0.8333, 0.0, 0.25], ["H", 0.6667, 0.1667, 0.25], ["H", 0.8333, 0.5, 0.25], ["H", 0.0, 0.8333, 0.25], ["H", 0.0, 0.3333, 0.25], ["O", 0.1898, 0.3114, 0.9665], ["Si", 0.5015, 0.1836, 0.9534], ["O", 0.4819, 0.1218, 0.7157], ["O", 0.8659, 0.7082, 0.6172], ["O", 0.3593, 0.2008, 0.6169], ["O", 0.3577, 0.4093, 0.907], ["O", 0.4076, 0.5263, 0.7521], ["O", 0.65, 0.8497, 0.9623], ["O", 0.2889, 0.3135, 0.796], ["O", 0.3056, 0.3911, 0.8491], ["O", 0.5386, 0.3477, 0.8092], ["O", 0.0467, 0.1792, 0.8287], ["Si", 0.7492, 0.5388, 0.8939], ["Si", 0.9745, 0.669, 0.9352], ["O", 0.1193, 0.1998, 0.8802], ["O", 0.8942, 0.9468, 0.8586], ["O", 0.0069, 0.2374, 0.9293], ["O", 0.9679, 0.4355, 0.9632], ["Ge", 0.5948, 0.6087, 0.6747], ["Si", 0.3828, 0.2309, 0.795], ["O", 0.1871, 0.5812, 0.6534], ["Si", 0.008, 0.8552, 0.6299], ["O", 0.655, 0.3311, 0.6161], ["Si", 0.4423, 0.0727, 0.7485], ["O", 0.5051, 0.0423, 0.9666], ["O", 0.8178, 0.0161, 0.755], ["Si", 0.1397, 0.9527, 0.9133], ["Si", 0.1667, 0.562, 0.7904], ["Ge", 0.5224, 0.3488, 0.6365], ["O", 0.0824, 0.6399, 0.8028], ["O", 0.0957, 0.1667, 0.6728], ["O", 0.8135, 0.6822, 0.8742], ["Si", 0.36, 0.6591, 0.6507], ["O", 0.1248, 0.5138, 0.7577], ["O", 0.3781, 0.69, 0.6162], ["O", 0.9935, 0.7893, 0.8328], ["O", 0.6238, 0.4822, 0.758], ["O", 0.1252, 0.6697, 0.9303], ["O", 0.9568, 0.9609, 0.7116], ["Si", 0.6373, 0.5029, 0.7927], ["O", 0.8827, 0.6421, 0.9651], ["O", 0.6013, 0.6033, 0.7117], ["O", 0.6512, 0.5004, 0.6591], ["O", 0.438, 0.8588, 0.9267], ["Ge", 0.0723, 0.2964, 0.6919], ["O", 0.6932, 0.0376, 0.662], ["O", 0.8551, 0.161, 0.8702], ["O", 0.2114, 0.4623, 0.703], ["O", 0.1482, 0.3649, 0.6176], ["O", 0.2564, 0.0619, 0.8011], ["Si", 0.1951, 0.3295, 0.8219], ["Si", 0.5355, 0.2341, 0.8868], ["O", 0.8128, 0.1582, 0.9677], ["Si", 0.2799, 0.8066, 0.9415], ["O", 0.0968, 0.0719, 0.758], ["O", 0.5921, 0.1215, 0.879], ["Si", 0.294, 0.3049, 0.879], ["Si", 0.5783, 0.8445, 0.9307], ["O", 0.4435, 0.8068, 0.6692], ["O", 0.1475, 0.847, 0.6168], ["O", 0.0028, 0.9916, 0.615], ["Si", 0.0686, 0.4315, 0.6385], ["Si", 0.9676, 0.0649, 0.7383], ["O", 0.1327, 0.4308, 0.8116], ["Si", 0.6475, 0.9489, 0.7478], ["O", 0.6475, 0.3214, 0.9671], ["Si", 0.9497, 0.8316, 0.8625], ["O", 0.5034, 0.4844, 0.6154], ["Si", 0.9725, 0.7019, 0.8042], ["Si", 0.6823, 0.0248, 0.6283], ["O", 0.8792, 0.5462, 0.9121], ["Si", 0.4003, 0.1908, 0.6979], ["Si", 0.732, 0.1239, 0.8944], ["O", 0.9951, 0.2156, 0.7242], ["O", 0.357, 0.1747, 0.9674], ["O", 0.8235, 0.1626, 0.6142], ["O", 0.6355, 0.5258, 0.9173], ["O", 0.1674, 0.1104, 0.9242], ["O", 0.6876, 0.7979, 0.6716], ["O", 0.2781, 0.9404, 0.9205], ["O", 0.4204, 0.5554, 0.6612], ["O", 0.5339, 0.0142, 0.6156], ["O", 0.2052, 0.8567, 0.9681], ["Si", 0.0943, 0.1712, 0.9458], ["O", 0.4158, 0.3301, 0.7159], ["O", 0.4453, 0.2079, 0.7649], ["Si", 0.4737, 0.6472, 0.7787], ["O", 0.3186, 0.6908, 0.9645], ["O", 0.5639, 0.0328, 0.7588], ["O", 0.4618, 0.2316, 0.6664], ["O", 0.9765, 0.3277, 0.6644], ["O", 0.1011, 0.9203, 0.8795], ["O", 0.5275, 0.6855, 0.9182], ["Si", 0.9767, 0.1215, 0.8602], ["Si", 0.4929, 0.5267, 0.9269], ["O", 0.7894, 0.2563, 0.9179], ["O", 0.6234, 0.9309, 0.7138], ["O", 0.9912, 0.8249, 0.9271], ["O", 0.9987, 0.0315, 0.9664], ["O", 0.9811, 0.4788, 0.6165], ["O", 0.6978, 0.9743, 0.9103], ["O", 0.5676, 0.606, 0.7996], ["O", 0.0204, 0.8841, 0.6632], ["O", 0.8053, 0.5747, 0.8007], ["O", 0.0182, 0.8195, 0.7787], ["Ge", 0.2571, 0.603, 0.7292], ["O", 0.2336, 0.0593, 0.6975], ["Si", 0.8982, 0.2842, 0.9442], ["Si", 0.0753, 0.0166, 0.686], ["Si", 0.5108, 0.4767, 0.7342], ["O", 0.5092, 0.2195, 0.9207], ["O", 0.4831, 0.4991, 0.9615], ["O", 0.579, 0.7959, 0.7632], ["O", 0.3446, 0.6641, 0.7922], ["Si", 0.1594, 0.9742, 0.7727], ["O", 0.665, 0.3912, 0.8756], ["Si", 0.6107, 0.8904, 0.681], ["O", 0.6798, 0.8788, 0.6156], ["O", 0.3853, 0.2192, 0.8739], ["O", 0.2718, 0.9468, 0.7529]]}, "structure_after_r2scan": {"lattice_angstrom": [[9.228, 5.328, 0.0], [-9.228, 5.328, 0.0], [0.0, 0.0, 47.081]], "sites_fractional": [["Si", 0.9973, 0.4994, 0.5826], ["Si", 0.1664, 0.8362, 0.5825], ["Si", 0.0018, 0.0019, 0.5813], ["Si", 0.1649, 0.3398, 0.5838], ["Si", 0.3413, 0.6712, 0.5828], ["Si", 0.3385, 0.175, 0.5835], ["Si", 0.5015, 0.4979, 0.5824], ["Si", 0.6694, 0.8401, 0.5818], ["Si", 0.5043, 0.0045, 0.5819], ["Si", 0.6653, 0.3341, 0.5822], ["Si", 0.8367, 0.6722, 0.5826], ["Si", 0.8346, 0.1697, 0.5801], ["C", 0.1686, 0.6677, 0.5705], ["C", 0.3346, 0.0026, 0.5702], ["C", 0.1678, 0.1721, 0.5703], ["C", 0.3342, 0.5011, 0.5695], ["C", 0.5014, 0.8363, 0.568], ["C", 0.5014, 0.3344, 0.5673], ["C", 0.6674, 0.6699, 0.57], ["C", 0.8363, 0.0027, 0.5677], ["C", 0.6677, 0.1698, 0.5676], ["C", 0.8331, 0.5027, 0.5695], ["C", 0.0015, 0.8352, 0.5673], ["C", 0.0, 0.3358, 0.5682], ["Si", 0.1673, 0.6671, 0.5295], ["Si", 0.334, 0.0009, 0.5294], ["Si", 0.1675, 0.1685, 0.5295], ["Si", 0.3336, 0.5, 0.5292], ["Si", 0.5004, 0.834, 0.5286], ["Si", 0.5005, 0.3336, 0.5284], ["Si", 0.6671, 0.6676, 0.5293], ["Si", 0.8342, 0.0004, 0.5283], ["Si", 0.6668, 0.1676, 0.5283], ["Si", 0.8334, 0.5007, 0.5291], ["Si", 0.0004, 0.8337, 0.5283], ["Si", 0.0005, 0.3339, 0.5285], ["C", 0.1667, 0.5, 0.5153], ["C", 0.3333, 0.8333, 0.5153], ["C", 0.1667, 1.0, 0.5153], ["C", 0.3333, 0.3333, 0.5153], ["C", 0.5, 0.6667, 0.5153], ["C", 0.5, 0.1667, 0.5153], ["C", 0.6667, 0.5, 0.5153], ["C", 0.8333, 0.8333, 0.5153], ["C", 0.6667, 1.0, 0.5153], ["C", 0.8333, 0.3333, 0.5153], ["C", 0.0, 0.6667, 0.5153], ["C", 0.0, 0.1667, 0.5153], ["Si", 0.1667, 0.5, 0.4751], ["Si", 0.3333, 0.8333, 0.4751], ["Si", 0.1667, 1.0, 0.4751], ["Si", 0.3333, 0.3333, 0.4751], ["Si", 0.5, 0.6667, 0.4751], ["Si", 0.5, 0.1667, 0.4751], ["Si", 0.6667, 0.5, 0.4751], ["Si", 0.8333, 0.8333, 0.4751], ["Si", 0.6667, 1.0, 0.4751], ["Si", 0.8333, 0.3333, 0.4751], ["Si", 0.0, 0.6667, 0.4751], ["Si", 0.0, 0.1667, 0.4751], ["C", 0.1667, 0.6667, 0.4617], ["C", 0.3333, 0.0, 0.4617], ["C", 0.1667, 0.1667, 0.4617], ["C", 0.3333, 0.5, 0.4617], ["C", 0.5, 0.8333, 0.4617], ["C", 0.5, 0.3333, 0.4617], ["C", 0.6667, 0.6667, 0.4617], ["C", 0.8333, 0.0, 0.4617], ["C", 0.6667, 0.1667, 0.4617], ["C", 0.8333, 0.5, 0.4617], ["C", 0.0, 0.8333, 0.4617], ["C", 0.0, 0.3333, 0.4617], ["Si", 0.1667, 0.6667, 0.4216], ["Si", 0.3333, 0.0, 0.4216], ["Si", 0.1667, 0.1667, 0.4216], ["Si", 0.3333, 0.5, 0.4216], ["Si", 0.5, 0.8333, 0.4216], ["Si", 0.5, 0.3333, 0.4216], ["Si", 0.6667, 0.6667, 0.4216], ["Si", 0.8333, 0.0, 0.4216], ["Si", 0.6667, 0.1667, 0.4216], ["Si", 0.8333, 0.5, 0.4216], ["Si", 0.0, 0.8333, 0.4216], ["Si", 0.0, 0.3333, 0.4216], ["C", 1.0, 0.5, 0.4084], ["C", 0.1667, 0.8333, 0.4084], ["C", 0.0, 0.0, 0.4084], ["C", 0.1667, 0.3333, 0.4084], ["C", 0.3333, 0.6667, 0.4084], ["C", 0.3333, 0.1667, 0.4084], ["C", 0.5, 0.5, 0.4084], ["C", 0.6667, 0.8333, 0.4084], ["C", 0.5, 1.0, 0.4084], ["C", 0.6667, 0.3333, 0.4084], ["C", 0.8333, 0.6667, 0.4084], ["C", 0.8333, 0.1667, 0.4084], ["Si", 1.0, 0.5, 0.3681], ["Si", 0.1667, 0.8333, 0.3681], ["Si", 0.0, 0.0, 0.3681], ["Si", 0.1667, 0.3333, 0.3681], ["Si", 0.3333, 0.6667, 0.3681], ["Si", 0.3333, 0.1667, 0.3681], ["Si", 0.5, 0.5, 0.3681], ["Si", 0.6667, 0.8333, 0.3681], ["Si", 0.5, 1.0, 0.3681], ["Si", 0.6667, 0.3333, 0.3681], ["Si", 0.8333, 0.6667, 0.3681], ["Si", 0.8333, 0.1667, 0.3681], ["C", 0.1667, 0.6667, 0.3548], ["C", 0.3333, 0.0, 0.3548], ["C", 0.1667, 0.1667, 0.3548], ["C", 0.3333, 0.5, 0.3548], ["C", 0.5, 0.8333, 0.3548], ["C", 0.5, 0.3333, 0.3548], ["C", 0.6667, 0.6667, 0.3548], ["C", 0.8333, 0.0, 0.3548], ["C", 0.6667, 0.1667, 0.3548], ["C", 0.8333, 0.5, 0.3548], ["C", 0.0, 0.8333, 0.3548], ["C", 0.0, 0.3333, 0.3548], ["H", 0.1667, 0.6667, 0.332], ["H", 0.3333, 0.0, 0.332], ["H", 0.1667, 0.1667, 0.332], ["H", 0.3333, 0.5, 0.332], ["H", 0.5, 0.8333, 0.332], ["H", 0.5, 0.3333, 0.332], ["H", 0.6667, 0.6667, 0.332], ["H", 0.8333, 0.0, 0.332], ["H", 0.6667, 0.1667, 0.332], ["H", 0.8333, 0.5, 0.332], ["H", 0.0, 0.8333, 0.332], ["H", 0.0, 0.3333, 0.332], ["Si", 0.9916, 0.4822, 0.9976], ["Si", 0.1719, 0.8344, 0.0012], ["Si", 0.9979, 0.0009, 0.0006], ["Si", 0.1706, 0.3273, 0.0003], ["Si", 0.3268, 0.6677, 0.9982], ["Si", 0.3341, 0.1648, 0.002], ["Si", 0.496, 0.4981, 0.9963], ["Si", 0.6611, 0.8326, 0.9969], ["Si", 0.5002, 0.0049, 0.001], ["Si", 0.6635, 0.3315, 0.0016], ["Si", 0.8423, 0.6607, 0.9979], ["Si", 0.8281, 0.1606, 0.002], ["C", 0.1558, 0.6567, 0.0128], ["C", 0.3339, 0.9995, 0.0156], ["C", 0.1664, 0.1618, 0.0148], ["C", 0.3327, 0.5011, 0.0118], ["C", 0.4965, 0.8327, 0.0123], ["C", 0.4979, 0.3361, 0.0139], ["C", 0.6684, 0.6646, 0.009], ["C", 0.8268, 0.9927, 0.0135], ["C", 0.6658, 0.1665, 0.0152], ["C", 0.8325, 0.4935, 0.0134], ["C", 0.0, 0.8324, 0.0124], ["C", 0.0009, 0.3257, 0.0134], ["Si", 0.1644, 0.6641, 0.0529], ["Si", 0.3339, 0.0004, 0.0543], ["Si", 0.167, 0.166, 0.054], ["Si", 0.3339, 0.5008, 0.0525], ["Si", 0.4998, 0.8337, 0.0527], ["Si", 0.5, 0.335, 0.0534], ["Si", 0.6673, 0.6664, 0.0516], ["Si", 0.8317, 0.9982, 0.0533], ["Si", 0.6666, 0.1668, 0.0542], ["Si", 0.8339, 0.4992, 0.0532], ["Si", 0.0001, 0.8334, 0.0529], ["Si", 0.0009, 0.333, 0.0533], ["C", 0.1667, 0.5, 0.0667], ["C", 0.3333, 0.8333, 0.0667], ["C", 0.1667, 1.0, 0.0667], ["C", 0.3333, 0.3333, 0.0667], ["C", 0.5, 0.6667, 0.0667], ["C", 0.5, 0.1667, 0.0667], ["C", 0.6667, 0.5, 0.0667], ["C", 0.8333, 0.8333, 0.0667], ["C", 0.6667, 1.0, 0.0667], ["C", 0.8333, 0.3333, 0.0667], ["C", 0.0, 0.6667, 0.0667], ["C", 0.0, 0.1667, 0.0667], ["Si", 0.1667, 0.5, 0.107], ["Si", 0.3333, 0.8333, 0.107], ["Si", 0.1667, 1.0, 0.107], ["Si", 0.3333, 0.3333, 0.107], ["Si", 0.5, 0.6667, 0.107], ["Si", 0.5, 0.1667, 0.107], ["Si", 0.6667, 0.5, 0.107], ["Si", 0.8333, 0.8333, 0.107], ["Si", 0.6667, 1.0, 0.107], ["Si", 0.8333, 0.3333, 0.107], ["Si", 0.0, 0.6667, 0.107], ["Si", 0.0, 0.1667, 0.107], ["C", 0.1667, 0.6667, 0.1204], ["C", 0.3333, 0.0, 0.1204], ["C", 0.1667, 0.1667, 0.1204], ["C", 0.3333, 0.5, 0.1204], ["C", 0.5, 0.8333, 0.1204], ["C", 0.5, 0.3333, 0.1204], ["C", 0.6667, 0.6667, 0.1204], ["C", 0.8333, 0.0, 0.1204], ["C", 0.6667, 0.1667, 0.1204], ["C", 0.8333, 0.5, 0.1204], ["C", 0.0, 0.8333, 0.1204], ["C", 0.0, 0.3333, 0.1204], ["Si", 0.1667, 0.6667, 0.1604], ["Si", 0.3333, 0.0, 0.1604], ["Si", 0.1667, 0.1667, 0.1604], ["Si", 0.3333, 0.5, 0.1604], ["Si", 0.5, 0.8333, 0.1604], ["Si", 0.5, 0.3333, 0.1604], ["Si", 0.6667, 0.6667, 0.1604], ["Si", 0.8333, 0.0, 0.1604], ["Si", 0.6667, 0.1667, 0.1604], ["Si", 0.8333, 0.5, 0.1604], ["Si", 0.0, 0.8333, 0.1604], ["Si", 0.0, 0.3333, 0.1604], ["C", 1.0, 0.5, 0.1737], ["C", 0.1667, 0.8333, 0.1737], ["C", 0.0, 0.0, 0.1737], ["C", 0.1667, 0.3333, 0.1737], ["C", 0.3333, 0.6667, 0.1737], ["C", 0.3333, 0.1667, 0.1737], ["C", 0.5, 0.5, 0.1737], ["C", 0.6667, 0.8333, 0.1737], ["C", 0.5, 1.0, 0.1737], ["C", 0.6667, 0.3333, 0.1737], ["C", 0.8333, 0.6667, 0.1737], ["C", 0.8333, 0.1667, 0.1737], ["Si", 1.0, 0.5, 0.2139], ["Si", 0.1667, 0.8333, 0.2139], ["Si", 0.0, 0.0, 0.2139], ["Si", 0.1667, 0.3333, 0.2139], ["Si", 0.3333, 0.6667, 0.2139], ["Si", 0.3333, 0.1667, 0.2139], ["Si", 0.5, 0.5, 0.2139], ["Si", 0.6667, 0.8333, 0.2139], ["Si", 0.5, 1.0, 0.2139], ["Si", 0.6667, 0.3333, 0.2139], ["Si", 0.8333, 0.6667, 0.2139], ["Si", 0.8333, 0.1667, 0.2139], ["C", 0.1667, 0.6667, 0.2273], ["C", 0.3333, 0.0, 0.2273], ["C", 0.1667, 0.1667, 0.2273], ["C", 0.3333, 0.5, 0.2273], ["C", 0.5, 0.8333, 0.2273], ["C", 0.5, 0.3333, 0.2273], ["C", 0.6667, 0.6667, 0.2273], ["C", 0.8333, 0.0, 0.2273], ["C", 0.6667, 0.1667, 0.2273], ["C", 0.8333, 0.5, 0.2273], ["C", 0.0, 0.8333, 0.2273], ["C", 0.0, 0.3333, 0.2273], ["H", 0.1667, 0.6667, 0.25], ["H", 0.3333, 0.0, 0.25], ["H", 0.1667, 0.1667, 0.25], ["H", 0.3333, 0.5, 0.25], ["H", 0.5, 0.8333, 0.25], ["H", 0.5, 0.3333, 0.25], ["H", 0.6667, 0.6667, 0.25], ["H", 0.8333, 0.0, 0.25], ["H", 0.6667, 0.1667, 0.25], ["H", 0.8333, 0.5, 0.25], ["H", 0.0, 0.8333, 0.25], ["H", 0.0, 0.3333, 0.25], ["O", 0.1864, 0.3041, 0.9665], ["Si", 0.4998, 0.1795, 0.9535], ["O", 0.4667, 0.0986, 0.7156], ["O", 0.86, 0.6972, 0.6171], ["O", 0.3555, 0.1957, 0.6173], ["O", 0.3487, 0.3948, 0.9068], ["O", 0.387, 0.5054, 0.751], ["O", 0.6452, 0.8406, 0.9625], ["O", 0.2762, 0.2945, 0.7952], ["O", 0.2963, 0.373, 0.8487], ["O", 0.5219, 0.328, 0.8098], ["O", 0.037, 0.1642, 0.8284], ["Si", 0.7407, 0.525, 0.894], ["Si", 0.966, 0.6593, 0.9352], ["O", 0.1101, 0.1817, 0.88], ["O", 0.8861, 0.93, 0.8576], ["O", 0.0045, 0.2303, 0.9293], ["O", 0.9629, 0.428, 0.9634], ["Ge", 0.5887, 0.5964, 0.6746], ["Si", 0.369, 0.2099, 0.7945], ["O", 0.183, 0.5677, 0.6558], ["Si", 0.0024, 0.8422, 0.6296], ["O", 0.6526, 0.3243, 0.6165], ["Si", 0.4278, 0.0491, 0.7483], ["O", 0.5044, 0.0395, 0.9669], ["O", 0.8051, 0.9941, 0.756], ["Si", 0.1325, 0.9417, 0.9125], ["Si", 0.1509, 0.5405, 0.7895], ["Ge", 0.5177, 0.3383, 0.6366], ["O", 0.0576, 0.6112, 0.8002], ["O", 0.0669, 0.1323, 0.6715], ["O", 0.8068, 0.669, 0.8747], ["Si", 0.355, 0.6494, 0.6507], ["O", 0.1094, 0.4802, 0.7571], ["O", 0.3689, 0.6817, 0.6167], ["O", 0.986, 0.765, 0.8331], ["O", 0.602, 0.4626, 0.7587], ["O", 0.117, 0.6596, 0.9312], ["O", 0.9446, 0.9348, 0.7122], ["Si", 0.6165, 0.4832, 0.7932], ["O", 0.8794, 0.6372, 0.9655], ["O", 0.5867, 0.5863, 0.7118], ["O", 0.6437, 0.4845, 0.6606], ["O", 0.4338, 0.8513, 0.928], ["Ge", 0.0484, 0.2633, 0.6902], ["O", 0.6916, 0.0279, 0.6624], ["O", 0.8482, 0.1454, 0.8703], ["O", 0.204, 0.4128, 0.7036], ["O", 0.1465, 0.3587, 0.6182], ["O", 0.2404, 0.0428, 0.8011], ["Si", 0.1863, 0.3128, 0.8214], ["Si", 0.5276, 0.2195, 0.8868], ["O", 0.812, 0.153, 0.9679], ["Si", 0.273, 0.7977, 0.9414], ["O", 0.0836, 0.0557, 0.7579], ["O", 0.5842, 0.1065, 0.8795], ["Si", 0.2849, 0.2888, 0.8787], ["Si", 0.5727, 0.8335, 0.9309], ["O", 0.44, 0.7967, 0.6694], ["O", 0.1439, 0.8374, 0.617], ["O", 0.0001, 0.9818, 0.6157], ["Si", 0.0657, 0.4244, 0.6386], ["Si", 0.9516, 0.0416, 0.7379], ["O", 0.1271, 0.4186, 0.8121], ["Si", 0.6362, 0.9288, 0.7475], ["O", 0.6448, 0.3183, 0.9671], ["Si", 0.9422, 0.8153, 0.8618], ["O", 0.5044, 0.48, 0.6161], ["Si", 0.955, 0.6813, 0.8036], ["Si", 0.6803, 0.0191, 0.6285], ["O", 0.8692, 0.5325, 0.913], ["Si", 0.3892, 0.1712, 0.6973], ["Si", 0.7259, 0.1108, 0.8944], ["O", 0.9673, 0.186, 0.7226], ["O", 0.3552, 0.1702, 0.9676], ["O", 0.8218, 0.1578, 0.6148], ["O", 0.6274, 0.5148, 0.9174], ["O", 0.1627, 0.0994, 0.9242], ["O", 0.6848, 0.7857, 0.672], ["O", 0.2697, 0.9274, 0.9198], ["O", 0.4143, 0.5453, 0.6619], ["O", 0.5321, 0.0098, 0.6162], ["O", 0.2051, 0.8522, 0.9682], ["Si", 0.0919, 0.1639, 0.9457], ["O", 0.404, 0.3074, 0.7165], ["O", 0.4375, 0.1851, 0.7657], ["Si", 0.4566, 0.6288, 0.7777], ["O", 0.3099, 0.681, 0.9649], ["O", 0.5471, 0.0063, 0.7589], ["O", 0.455, 0.2171, 0.6665], ["O", 0.9681, 0.3172, 0.6641], ["O", 0.0929, 0.9064, 0.879], ["O", 0.5169, 0.6734, 0.9186], ["Si", 0.9682, 0.1049, 0.8596], ["Si", 0.4839, 0.5141, 0.9267], ["O", 0.7835, 0.2436, 0.9179], ["O", 0.618, 0.916, 0.7135], ["O", 0.9843, 0.8154, 0.9269], ["O", 0.9971, 0.0261, 0.9667], ["O", 0.9838, 0.4784, 0.617], ["O", 0.6928, 0.9626, 0.9108], ["O", 0.5413, 0.5822, 0.7999], ["O", 0.0087, 0.8584, 0.6634], ["O", 0.7848, 0.5602, 0.8014], ["O", 0.0018, 0.8026, 0.779], ["Ge", 0.2388, 0.5518, 0.7282], ["O", 0.2206, 0.0436, 0.6973], ["Si", 0.895, 0.2767, 0.9439], ["Si", 0.0595, 0.9899, 0.6859], ["Si", 0.496, 0.4569, 0.7334], ["O", 0.5046, 0.2096, 0.9208], ["O", 0.4779, 0.4916, 0.9615], ["O", 0.5667, 0.7729, 0.7619], ["O", 0.3273, 0.6495, 0.7899], ["Si", 0.1441, 0.956, 0.7725], ["O", 0.6573, 0.377, 0.8759], ["Si", 0.6077, 0.8791, 0.6805], ["O", 0.6763, 0.8725, 0.616], ["O", 0.3761, 0.2024, 0.8745], ["O", 0.2563, 0.9266, 0.7533]]}, "definitions": "The barrier for holes is the channel's valence edge less the insulator's, and that for electrons is the insulator's conduction edge less the channel's. By our own rule, the glass's valence edge passes over one filled level for every 20 anions, which in oxides usually puts it 0.2 to 0.7 eV under the highest, and with nitrogen can put it further. Its conduction edge passes over up to as many empty levels that are spread over fewer than ten atoms.", "run_times": ["r²SCAN and HSE06 on the channel's crystal (8 atoms): 8 s on 16 vCPUs (Intel Xeon).", "melt, quench and vibrations of the glass with PET-MAD, 6 runs (117 atoms): 914 to 1,904 s each on 4 vCPUs (AMD EPYC, Intel Xeon).", "r²SCAN relaxation of the glass in the DFT code, 6 runs (117 atoms): 102 to 720 s each on 16 vCPUs (AMD EPYC, Intel Xeon).", "levels of the glass in the DFT code, once with HSE06 and twice with dielectric-dependent PBE0, 6 runs (117 atoms): 226 to 558 s each on 16 vCPUs (AMD EPYC, Intel Xeon).", "melt and quench of the insulator on the channel with PET-MAD, 10 runs (288 atoms): 1,011 to 1,777 s each on 16 vCPUs (AMD EPYC).", "r²SCAN relaxation of the stack in the DFT code, 10 runs (384 atoms): 192 to 573 s each on 16 vCPUs (Intel Xeon)."]}